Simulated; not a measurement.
{"formula": "Mn2SnS4", "space_group": "Cmmm", "property": "lattice thermal conductivity", "of": {"temperature_K": 600}, "method": {"name": "the phonons' Boltzmann equation with three-phonon, four-phonon and isotope scattering but none by spins, and wave-like tunnelling between branches, on forces from r²SCAN", "program": "The DFT code, phono3py 4.13 and FourPhonon 1.3, with our own scripts for the force constants", "known_error": "In our tests near 300 K, some in PBEsol, crystals that were too anharmonic for this method or had imaginary modes came out at 0.3 to 4 times the measured value."}, "notes": ["The crystal is taken as perfectly ordered, and any mixing of its elements on one kind of site, as in a solid solution, would usually lower the conductivity, and greatly if their masses differ widely.", "The forces are those of the antiferromagnetic state that was calculated, at 0 K. Heat that the spins carry is left out, and so is their scattering of phonons. That scattering would lower the lattice's part, above all where the spins are disordered. In our test at 300 K, MnF₂, MnO and MnTe, and NiO and Fe₂O₃ with a U, came out at 0.7 to 1.4 times their measured conductivities, but Cr₂O₃ at 3.4 times.", "An element's sites are numbered in the order in which the structure lists them.", "Wavevectors q are in the reciprocal axes of the conventional cell.", "The values leave out spin–orbit coupling.", "The remaining notes are on the crystal's structure and ground state.", "r²SCAN can choose the wrong magnetic order, or give one to a crystal that really has none."], "caution": "Some of these results are doubtful; see the notes after them.", "values": {"conductivity_W_per_m_K": null}, "structure": {"cell": {"a": 7.361, "b": 10.434, "c": 3.666}, "sites": [["Mn", "4e", 0.25, 0.25, 0], ["Sn", "2c", 0.5, 0, 0.5], ["S", "4g", 0.2564, 0, 0], ["S", "4j", 0, 0.2559, 0.5]], "relaxed_in": "r²SCAN", "starting_structure": "a calculated one from the Materials Project"}, "ground_state": {"method": "r²SCAN", "program": "dft", "energy_above_hull_meV_per_atom": 19, "magnetic_order": "antiferromagnetic"}, "notes_on_the_results": {"notes": ["The conductivity isn't settled, since at 600 K the calculated widths of its phonons are on average 10.5% of their frequencies, and we trust this perturbation theory only up to 8%. The fitted force constants give no imaginary phonon.", "The solution itself came to 1.40 W/(m K), as a mean over directions. That and the figures below may be far off, and count as no values. In our tests, crystals that were too anharmonic mostly came out at 0.4 to 0.9 times their measured conductivities, but CuI at 4 times. The force constants were fitted to the forces in 148 randomly displaced supercells, with Born charges found by perturbation theory with PBEsol+U, on the crystal as relaxed in that, with a U of 3.9 eV on Mn.", "By direction, the solution came to 1.13 W/(m K) along a, 1.18 along b and 1.91 along c.", "The heat capacity is 2.02 MJ/(m³ K). In displacements as large as classical thermal motion's, the cubic forces are 28% of the harmonic ones. The strongest bonds set that figure, which says little of a loosely held atom. Over all the modes, most of which carry little heat, the phonons' widths are on average 10.5% of their frequencies. Four-phonon collisions make 15% of the scattering of those that carry the heat.", "Half of the heat is carried by phonons below 49 cm⁻¹, and nine tenths below 176, in a spectrum that reaches 330. Half is carried by free paths of over 11 nm, in modes that hold 0.56% of the heat capacity. Half is carried by phonons that are faster than 2.8 km/s, and half by those that live longer than 3.6 ps. These medians follow whichever modes still carry the heat, so more scattering can raise them.", "By frequency, in steps of 25 cm⁻¹ from zero, the shares of the heat are 23, 29, 18, 9, 4, 4, 2, 2, 2 and 3%, with 3% above 250. By branch, counted from the lowest at each wavevector, the first 6 carry 18, 31, 25, 5, 3 and 2%, and the other 15 together 16%.", "These are the 8 modes with the largest shares of the heat on this mesh of 1,530 wavevectors, each with its number of equivalent wavevectors, its frequency, speed and lifetime, and their joint share: branch 3 at q = (0, 0, 1/17), ×2, 30 cm⁻¹, 5.6 km/s, 23 ps, 4.2%; branch 2 at q = (0, 0, 1/17), ×2, 17 cm⁻¹, 3.1 km/s, 60 ps, 3.5%; branch 3 at q = (1/9, 0, 0), ×2, 23 cm⁻¹, 4.3 km/s, 31 ps, 3.2%; branch 1 at q = (1/9, 0, 1/17), ×4, 22 cm⁻¹, 2.8 km/s, 37 ps, 3.0%; branch 2 at q = (1/9, 1/5, 1/17), ×8, 30 cm⁻¹, 3.0 km/s, 16 ps, 2.8%; branch 2 at q = (1/9, 0, 0), ×2, 15 cm⁻¹, 3.0 km/s, 53 ps, 2.6%; branch 2 at q = (0, 1/5, 0), ×2, 20 cm⁻¹, 3.0 km/s, 35 ps, 2.4%; branch 2 at q = (1/9, 0, 1/17), ×4, 22 cm⁻¹, 3.0 km/s, 26 ps, 2.3%. The modes nearest Γ also stand for the longer waves that the mesh misses, so their shares, and those of the lowest frequencies, depend on the mesh.", "It would be 15% higher without four-phonon scattering, the same with one isotope of each element, and the same by relaxation times. Tunnelling between modes gives 21% of it, or 0.29 W/(m K), which is left out of the shares of the heat above. Our own correction for the longest sound waves, which phono3py's mesh samples poorly, gives 11% of the conductivity. In grains of 100 nm, whose walls scatter every phonon, it is 1.15 W/(m K), or 82% as much. Of the heat in those grains, tunnelling aside, half is carried below 61 cm⁻¹ and nine tenths below 203, and the lowest three branches carry 67%. With the bulk crystal's tunnelling, the conductivity within such a grain is 0.88 W/(m K) along a, 0.99 along b and 1.57 along c. Tunnelling isn't calculated again for the mean values without four-phonon scattering, with one isotope of each element and in grains, but is held at 0.29 W/(m K).", "By the fitted force constants, the lowest optical mode at Γ is 74 cm⁻¹, with 60% of its kinetic energy on Mn, 29% on Sn and 11% on S; and the lowest mode of the waves that double the cell, at q = (1/2, 1/2, 0), is 46 cm⁻¹, with 55% of its kinetic energy on Sn, 30% on S (19% on S1 and 11% on S2) and 15% on Mn.", "At 600 K its phonons are strongly damped. Heat then also shifts their frequencies, which is left out, and can change the value by a third or more.", "A separate calculation of its harmonic spectrum, by frozen waves, found no imaginary mode at its own wavevectors.", "The remaining notes are on the crystal's structure and ground state.", "Without a U, the gap in r²SCAN of a compound with moments on an open d shell can be several times too narrow."]}, "run_times": {"this_property": ["Drawing of randomly displaced supercells: 1 s on 4 vCPUs (AMD EPYC).", "r²SCAN single point, 146 runs (spin-polarised): from 9 s (21 atoms, 18 k-points) to 48 s (35 atoms, 32 k-points) on 16 vCPUs, summing to 39 min.", "r²SCAN single point, 6 runs (21 atoms, 15 k-points, spin-polarised): 20 to 27 s each on 4 vCPUs (AMD EPYC), summing to 2.2 min.", "PBEsol+U single point, 2 runs (7 atoms, spin-polarised): 6 s (72 k-points) and 12 s (250 k-points) on 4 vCPUs (AMD EPYC).", "PBEsol+U relaxation (7 atoms, 72 k-points, spin-polarised, 5 steps): 11 s on 4 vCPUs (AMD EPYC).", "PBEsol+U single point with band energies (7 atoms, 250 k-points, bands at 251 k-points, spin-polarised): 11 s on 16 vCPUs (AMD EPYC).", "PBEsol+U single point with band energies (7 atoms, 250 k-points, bands at 31 k-points, spin-polarised): 8 s on 4 vCPUs (AMD EPYC).", "PBEsol+U DFPT permittivity and Born charges with their ground state (7 atoms, 144 k-points, 576-point k-mesh for the field's response in a reduced basis, 960-point k-mesh for the sum of the electric susceptibility, spin-polarised): 2.3 min on 16 vCPUs (AMD EPYC).", "phono3py and FourPhonon, phonon Boltzmann transport with three-phonon scattering and randomly sampled four-phonon processes, after a fit of force constants to given forces (7 atoms, 1,530 three-phonon q-points): 3.9 min on 16 vCPUs (AMD EPYC).", "Together these used 12 vCPU-hours."]}}